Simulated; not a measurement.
{"material": "amorphous Hf₄₉La₃₃Mg₁₈ oxide", "family": "amorphous high-κ oxides", "design": {"base": "Hf", "second": "Mg", "second_percent": 18, "third": "La", "third_percent": 33, "fourth": null, "fourth_percent": 0, "nitrogen": 0}, "nominal_atomic_percent": {"Hf": 18.46, "La": 12.43, "Mg": 6.78, "O": 62.34}, "method": "One cell of this glass, which learned potentials quenched from the melt and DFT then relaxed. One cell's values scatter about the glass's. Springs kept the hot anions from pairing. So fast a quench leaves more disorder than a real glass has, and the composition may really crystallise or unmix. VASP then calculated the cells in r²SCAN+rVV10 at one k-point, without spin. A cell counts as relaxed if no force is over 0.15 eV/Å. A learned potential proposes how the ions follow a strain or a field, and directions in which it slides are pinned. That can leave one cell's modulus a fifth too high. The moduli are Voigt's averages, an upper bound. Neighbours are counted within 1.32 times the cation's usual distance to its three nearest anions, and their means are over the cations. The mean bond length averages each kind of bond's median. The formation energy is from the elements' crystals and molecules, whose runs had their own cutoff and k-meshes, with no correction. The electrons' responses are plain r²SCAN's. The spectrum is of independent electrons on a finer mesh, with the empty bands raised by HSE06's shift. Tauc's line is fitted where α is 30,000 to 200,000 per cm, and no gap is given where it ends well below the cells' lowest transitions. The index is at 633 nm, from ε∞ in a finite field, with that spectrum's dispersion.", "check_against_measurements": {"summary": "Against measurements on dense films and bulk glasses of oxides and oxynitrides, this method's mean error, and its root-mean-square error in a change, were: density 1% low and 5% (45 cases); Young's modulus 18% low and 21% (29 cases); index 1% high and 3% (34 cases); dielectric constant κ 3% low and 37% (76 cases); Tauc gap 13% low and 23% (31 cases, and 1 with no value). Over amorphous materials of all sorts, they were 1% high and 2% for 50 bond lengths, and 1% high and 13% for 53 coordination numbers. No formation energy or thermal conductivity was compared.", "properties": {"density": {"bar": "met", "least_change_taken_as_resolved": "12%"}, "Young's modulus": {"bar": "missed, with an error in a change of 21% (23% among films), against a bar of 11% and 64% for predicting no change", "least_change_taken_as_resolved": "26%"}, "refractive index": {"bar": "missed, with an error in a change of 4.1% among films, against a bar of 3.5% and 19% for predicting no change", "least_change_taken_as_resolved": "7%"}, "dielectric constant κ": {"bar": "missed, with an error in a change of 37% (45% among films), against a bar of 15% and 90% for predicting no change", "least_change_taken_as_resolved": "57%"}, "Tauc gap": {"bar": "missed, with an error in a change of 23%, against a bar of 9% and 39% for predicting no change", "least_change_taken_as_resolved": "26%"}, "mean bond length": {"bar": "missed, with an error in a change of 2.7% among films, against a bar of 2% and 22% for predicting no change", "least_change_taken_as_resolved": "4%"}, "mean coordination number": {"bar": "missed, with an error in a change of 13% (15% among films), against a bar of 10% and 69% for predicting no change", "least_change_taken_as_resolved": "17%"}}}, "known_limit": "In the comparison with measurements, five of nine films with much La or Zr had a calculated κ of 1.6 to 1.8 times the measured one, though two of LaLuO₃ had a third too little. So a rise in κ that comes from adding either may not be real.", "atoms_in_the_cell": {"Hf": 18, "La": 12, "Mg": 6, "O": 60}, "density_g_per_cm3": 7.496, "youngs_modulus_gpa": 93.6, "mean_coordination": 6.222, "mean_bond_length_angstrom": 2.258, "formation_energy_ev_per_atom": -3.626, "bulk_modulus_gpa": 101.998, "shear_modulus_gpa": 34.743, "failures": [], "structure_from_the_learned_potential": {"cubic_cell_side_angstrom": 11.002, "positions_angstrom": {"Hf": [[7.726, 0.366, 2.771], [7.566, 2.212, 8.411], [10.804, 0.412, 3.222], [6.41, 7.7, 3.81], [8.533, 10.325, 8.412], [2.285, 10.109, 5.002], [1.355, 4.321, 8.362], [4.472, 0.459, 2.319], [6.807, 4.552, 6.139], [4.145, 5.547, 9.357], [4.144, 4.174, 3.33], [5.083, 0.729, 9.7], [1.564, 2.818, 3.609], [1.409, 9.839, 0.354], [7.913, 4.224, 2.617], [3.137, 7.923, 2.809], [6.421, 8.846, 0.43], [9.122, 5.192, 8.806]], "La": [[6.236, 7.845, 8.127], [0.859, 5.797, 0.747], [4.013, 6.505, 5.984], [3.872, 2.56, 6.579], [6.05, 10.668, 5.792], [2.443, 2.324, 0.288], [9.86, 8.249, 2.801], [9.753, 1.98, 0.167], [0.737, 5.92, 4.821], [1.142, 7.782, 8.088], [1.128, 0.4, 8.236], [9.775, 2.601, 5.81]], "Mg": [[8.52, 6.146, 0.767], [9.468, 8.363, 10.415], [5.887, 3.333, 0.387], [5.676, 5.944, 1.174], [3.682, 8.402, 10.098], [8.567, 7.528, 6.172]], "O": [[10.243, 9.381, 8.82], [5.817, 3.857, 2.394], [0.771, 9.717, 3.398], [7.634, 9.252, 3.714], [4.759, 1.609, 0.589], [8.167, 6.618, 7.876], [6.339, 10.599, 1.456], [2.516, 8.036, 4.844], [9.798, 6.369, 10.296], [9.684, 5.122, 1.959], [4.156, 6.231, 3.396], [0.754, 3.665, 10.203], [1.307, 9.697, 6.691], [6.241, 2.549, 6.748], [3.345, 3.944, 8.434], [2.635, 3.978, 4.864], [8.801, 3.375, 9.641], [9.496, 10.692, 1.861], [8.11, 2.211, 1.977], [1.311, 6.891, 2.754], [2.05, 9.418, 9.54], [1.189, 1.046, 4.667], [6.007, 0.779, 3.752], [8.21, 8.045, 0.997], [10.988, 8.466, 0.671], [5.029, 9.786, 10.206], [2.295, 4.101, 2.133], [5.056, 4.311, 5.161], [8.316, 0.765, 9.867], [4.395, 4.693, 0.128], [5.557, 5.454, 7.775], [5.289, 8.496, 5.385], [8.361, 3.863, 7.282], [7.27, 6.205, 2.769], [1.977, 5.908, 6.863], [2.113, 6.016, 9.684], [6.393, 0.258, 8.155], [9.085, 1.021, 7.388], [1.034, 2.647, 7.312], [7.627, 8.963, 9.698], [0.505, 1.891, 2.066], [2.708, 0.128, 1.23], [9.153, 0.787, 4.288], [5.331, 7.985, 2.036], [3.332, 1.18, 8.986], [7.24, 4.786, 0.544], [10.721, 5.349, 7.722], [3.581, 2.076, 3.175], [5.444, 7.144, 10.461], [10.977, 3.767, 4.277], [2.751, 8.278, 0.865], [6.018, 2.557, 9.586], [7.794, 9.24, 6.845], [0.65, 0.596, 10.518], [10.038, 7.372, 4.981], [8.008, 3.903, 4.605], [3.682, 0.232, 5.969], [3.665, 9.878, 3.365], [6.943, 6.523, 5.47], [3.833, 7.482, 8.31]]}}, "structure_relaxed_by_dft": {"cubic_cell_side_angstrom": 10.986, "positions_angstrom": {"Hf": [[7.728, 0.383, 2.748], [7.56, 2.201, 8.403], [10.798, 0.389, 3.206], [6.377, 7.709, 3.8], [8.524, 10.303, 8.397], [2.278, 10.105, 4.994], [1.345, 4.325, 8.36], [4.48, 0.461, 2.327], [6.792, 4.541, 6.132], [4.146, 5.531, 9.347], [4.146, 4.174, 3.323], [5.093, 0.72, 9.711], [1.566, 2.817, 3.593], [1.407, 9.821, 0.362], [7.93, 4.253, 2.621], [3.106, 7.913, 2.826], [6.402, 8.826, 0.436], [9.11, 5.173, 8.76]], "La": [[6.216, 7.848, 8.125], [0.86, 5.803, 0.754], [4.022, 6.492, 5.966], [3.844, 2.581, 6.588], [6.046, 10.687, 5.787], [2.463, 2.337, 0.281], [9.821, 8.2, 2.802], [9.758, 1.993, 0.163], [0.727, 5.894, 4.855], [1.129, 7.773, 8.069], [1.155, 0.391, 8.222], [9.77, 2.586, 5.802]], "Mg": [[8.521, 6.136, 0.704], [9.463, 8.37, 10.403], [5.902, 3.328, 0.397], [5.662, 5.925, 1.179], [3.665, 8.369, 10.097], [8.51, 7.517, 6.139]], "O": [[10.237, 9.354, 8.797], [5.841, 3.905, 2.404], [0.808, 9.686, 3.354], [7.617, 9.256, 3.702], [4.772, 1.613, 0.605], [8.104, 6.553, 7.821], [6.323, 10.587, 1.445], [2.504, 8.021, 4.856], [9.806, 6.379, 10.221], [9.693, 5.169, 1.932], [4.163, 6.236, 3.399], [0.727, 3.665, 10.202], [1.294, 9.676, 6.674], [6.225, 2.525, 6.736], [3.318, 3.902, 8.482], [2.619, 4.004, 4.846], [8.771, 3.386, 9.633], [9.485, 10.678, 1.843], [8.101, 2.239, 1.958], [1.303, 6.865, 2.782], [2.045, 9.383, 9.531], [1.17, 1.044, 4.658], [6.016, 0.802, 3.742], [8.193, 8.025, 0.98], [10.979, 8.431, 0.675], [5.024, 9.747, 10.18], [2.293, 4.093, 2.118], [5.048, 4.29, 5.15], [8.309, 0.759, 9.859], [4.378, 4.671, 0.143], [5.526, 5.409, 7.761], [5.266, 8.518, 5.378], [8.343, 3.833, 7.265], [7.292, 6.227, 2.795], [2.002, 5.867, 6.884], [2.103, 6.012, 9.666], [6.395, 0.245, 8.159], [9.081, 1.014, 7.382], [1.042, 2.646, 7.302], [7.615, 8.956, 9.686], [0.516, 1.867, 2.057], [2.73, 0.118, 1.216], [9.146, 0.791, 4.27], [5.312, 7.986, 2.031], [3.339, 1.165, 9.008], [7.229, 4.799, 0.534], [10.696, 5.322, 7.646], [3.585, 2.082, 3.173], [5.427, 7.119, 10.456], [10.955, 3.762, 4.251], [2.742, 8.251, 0.876], [6.013, 2.554, 9.58], [7.776, 9.229, 6.833], [0.646, 0.58, 10.502], [9.994, 7.344, 4.975], [8.004, 3.916, 4.603], [3.654, 0.258, 5.977], [3.656, 9.874, 3.37], [6.867, 6.512, 5.461], [3.834, 7.461, 8.305]]}}, "run_times": ["melt and quench on the learned potential PET-MAD-S 1.6 (with VASP's single points, to correct its pressure), 6 runs (96 to 98 atoms): 4,701 to 8,147 s each on 4 vCPUs (AMD EPYC, Intel Xeon).", "r²SCAN+rVV10 relaxation in VASP, 6 runs (96 to 98 atoms): 479 to 1,864 s each on 16 vCPUs (AMD EPYC, Intel Xeon).", "r²SCAN response to a field in VASP, 4 runs (96 to 98 atoms): 1,719 to 2,747 s each on 16 vCPUs (AMD EPYC, Intel Xeon).", "r²SCAN+rVV10 force constants in VASP, 4 runs (96 to 98 atoms): 1,015 to 1,604 s each on 16 vCPUs (AMD EPYC).", "r²SCAN+rVV10 elastic constants in VASP, 5 runs (96 to 98 atoms): 1,230 to 3,089 s each on 16 vCPUs (AMD EPYC, Intel Xeon).", "HSE06 levels in VASP, 4 runs (96 to 98 atoms): 264 to 517 s each on 16 vCPUs (AMD EPYC, Intel Xeon).", "r²SCAN optical spectrum in VASP, 4 runs (96 to 98 atoms): 852 to 1,436 s each on 16 vCPUs (AMD EPYC, Intel Xeon).", "r²SCAN+rVV10 elastic constants in VASP, with no result: 1,651 s on 16 vCPUs (AMD EPYC)."]}